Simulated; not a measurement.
{"formula": "FePd3O6", "space_group": "Cmmm", "property": "effective masses", "method": {"name": "r²SCAN+U without spin–orbit coupling or phonons, as the bare bands' conductivity masses, averaged over each edge's carriers at 300 K", "program": "The DFT code and BoltzTraP2 26.3.1", "known_error": "We have no test on magnets, whose masses depend strongly on the functional and the U."}, "notes": ["A carrier's mass is the harmonic mean over directions.", "The distance to the next band is the least at one k-point, among the states within 0.1 eV of the edge.", "The moments are held in their order, which a real crystal may have lost at 300 K. Another order, even of nearly the same energy, can halve or double a heavy mass.", "These masses can depend strongly on the U, and with the same U two codes differed by a quarter in one of our tests. Real carriers in such a crystal may hop as small polarons, which are left out.", "The remaining notes are on the crystal's structure and ground state.", "In our tests on oxides, the gap in r²SCAN with a U missed measured ones by 0.5 eV on average, and was about as often too wide as too narrow.", "r²SCAN+U can choose the wrong magnetic order, or give one to a crystal that really has none."], "caution": "Some of these results are doubtful; see the notes after them.", "structure": {"cell": {"a": 7.118, "b": 9.962, "c": 3.109}, "sites": [["Fe", "2a", 0, 0, 0], ["Pd", "2b", 0.5, 0, 0], ["Pd", "4f", 0.25, 0.25, 0.5], ["O", "4j", 0, 0.1511, 0.5], ["O", "8p", 0.2094, 0.3734, 0]], "relaxed_in": "r²SCAN+U (U = 2.5 eV on Fe)", "starting_structure": "a calculated one from the Alexandria database"}, "values": {"electron_mass_mₑ": 0.91, "electron_masses_by_direction_mₑ": {"along a": 0.74, "along b": 0.75, "along c": 1.6}, "electron_density_of_states_mass_mₑ": 0.9, "effective_density_of_conduction_states_at_300_K_per_cm3": 2.1e+19, "distance_to_the_next_conduction_band_of_its_spin_eV": 0.14, "hole_mass_mₑ": 2.7, "hole_masses_by_direction_mₑ": {"along c": 1.4, "along a": 4.2, "along b": 6.0}, "hole_density_of_states_mass_mₑ": 4.3, "effective_density_of_valence_states_at_300_K_per_cm3": 2.2e+20, "distance_to_the_next_valence_band_of_its_spin_eV": 0.0}, "ground_state": {"method": "r²SCAN+U", "program": "dft", "energy_above_hull_meV_per_atom": 23, "magnetic_order": "antiferromagnetic"}, "notes_on_the_results": {"notes": ["The real crystal may be a metal, without these band edges.", "The magnetic cell is twice as large as the crystal's primitive cell. That folds the bands, so the next band can be the same one, brought from another wavevector."]}, "run_times": {"this_property": ["r²SCAN+U single point with band energies, 6 runs (20 atoms, 180 k-points, spin-polarised): from 23 s (bands at 54 k-points) to 69 s (bands at 320 k-points) on 16 vCPUs (AMD EPYC), summing to 4.8 min.", "BoltzTraP2, band interpolation and Boltzmann transport (20 atoms, 10 bands, 642 irreducible k-points): 41 s on 4 vCPUs (AMD EPYC).", "Together these used 80 vCPU-minutes."]}}